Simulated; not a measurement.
{"step": "AlH2(Cp)* → AlH(Cp)* + H*", "abbreviations": {"Cp": "cyclopentadienyl, C5H5"}, "face": "D0₂₃-ZrAl₃(110)", "about": "Part of a network of reactions for the thermal atomic layer deposition of ZrAl3 on itself. The slab was cut from the crystal at rev-vdW-DF2's lattice (a = 4.007, c = 17.296 Å), and is 8.6 Å thick, with its lowest 57% of atoms held and Al outermost. In rev-vdW-DF2 it had the lowest surface energy of 26 endings of 5 low-index faces that aren't polar, each in its smallest cell, at chemical potentials midway between those of the film's equilibria with its two neighbouring solids. In rev-vdW-DF2's tests of this slab with Cl, CO and an adatom, a finer k-mesh than the energies' moved an energy of adsorption by up to 0.03 eV (1.9%), a wider cell (where the site was the same) by 0.01 eV (0.7%), and more held layers by 0.05 eV (3.6%), where the percentages are of those energies' mean size. The film is taken to be this form of the crystal, though it may grow in another, or be amorphous.", "method": "Plane-wave PAW DFT in our DFT code. rev-vdW-DF2 made the structures and vibrations, from starts that learned potentials proposed, and r²SCAN+rVV10, optB88-vdW and RPBE are single points on those structures. optB88-vdW is close kin to rev-vdW-DF2, so their agreement shows little, and RPBE has no dispersion, so it binds large fragments too weakly. A star marks what is adsorbed. Each fragment is alone in its cell on a clean face, where a film that grows is crowded and rough. Energies are electronic, with no zero-point energy unless they say so. The slab is Al66Zr18, with its lowest 48 atoms held, in a cell of 1.47 nm² by 25 Å, with a dipole correction. Its k-mesh is 2×2 shifted for structures and 3×3 shifted for energies, which are extrapolated from a Gaussian smearing of 0.2 eV. Each energy had a search for lower electronic states. rev-vdW-DF2's also tested for a magnet, and the other methods have spin only where it found one. Wavenumbers are with the slab held still, so by the reduced mass the stretch of a bond to one of its atoms is too low, by up to about half where that atom is much the lighter. Reactants and products are each at their lowest found, and apart, from runs that aren't among those timed here. Free molecules and solids were relaxed in rev-vdW-DF2 too, in cells and meshes of their own, and each method has one cutoff for them and the slab. Atoms count as bonded within 1.22 times the sum of their covalent radii plus 0.1 Å, and hollows of different stacking aren't told apart.", "search": "The learned potential PET-MAD began 18 scans and 40 guesses with the bonds half made, and refined the lowest, which it also tried at 24 other places. Another learned potential climbed from 32 copies of the lowest tops. DFT tried 4 of the lowest paths, and a lower one may exist. Moves between sites and conformers are taken to be faster than the step. One calculator jumped between all these structures, which is the likely cause of any warning on its trajectory's energy.", "known_errors": ["Against 15 barriers of small molecules on Ru, Rh, Ir and NiAl, derived from measurements (three are those of functionals that match molecular beams, one of them RPBE), the mean absolute error was 0.41 eV (46% of the mean size) in rev-vdW-DF2, 0.50 (55%) in r²SCAN+rVV10, 0.35 (39%) in optB88-vdW and 0.16 (18%) in RPBE. On average rev-vdW-DF2 put the 7 from the gas 0.56 eV (77%) too low, the 5 splittings on the surface 0.29 eV (31%) too low and the 3 recombinations 0.28 eV (22%) too high. In rev-vdW-DF2, 29 differences between them of over 0.2 eV (0.87 on average) were 58% off, and 86% had the right sign. So rev-vdW-DF2 missed our pass mark (0.2 eV and 25%, with differences under 50% off and 85% right in sign). RPBE met it. Trends between faces are barely tested. No measured case had a halogen, a precursor or a large ligand, or was on Mo or a silicide.", "In all 26 whole reactions that were checked against tabulated enthalpies (of metal halides, carbonyls and RuO₄), all four methods put the way from the gaseous precursor to the film too far uphill, by a mean 1.6 to 1.9 eV a molecule (47% to 57% of the mean size). Their spread doesn't show this error, and how it's shared among the steps is unknown.", "A random 162 steps were searched again on PET-MAD alone, about three times as hard and from another seed. In rev-vdW-DF2 its top was over 0.1 eV lower (about 14% of a typical barrier) in 24, and that much higher in 11. Only 10 of the lower ones were converged saddles that lead to the products, and those were at most 0.5 eV lower.", "As a test of the program alone, VASP made r²SCAN+rVV10 single points on the same structures for 1099 steps of smaller fragments without spin. Its barriers differed from our DFT code's by a mean 0.004 eV (0.6% of their mean size), and by at most 0.03."], "outcome": "The top is a saddle that was converged on DFT's forces, with a negative curvature along its mode. DFT relaxations from its two sides gave the structures before and after it. Those could stop at 0.05 eV/Å, so either may be a shelf and no true minimum.", "top_above_the_reactants_eV": {"rev-vdW-DF2": 0.38, "r²SCAN+rVV10": 0.43, "optB88-vdW": 0.4, "RPBE": 0.34, "range": "0.09 eV, 23% of their mean size (0.05 eV without RPBE)"}, "top_above_the_free_molecule_eV": {"rev-vdW-DF2": -2.09, "r²SCAN+rVV10": -2.24, "optB88-vdW": -2.01, "RPBE": -1.21, "range": "1.03 eV, 55% of their mean size (0.23 eV without RPBE)", "signs": "agree"}, "reaction_energy_eV": {"rev-vdW-DF2": 0.22, "r²SCAN+rVV10": 0.24, "optB88-vdW": 0.25, "RPBE": 0.17, "range": "0.08 eV, 36% of their mean size (0.03 eV without RPBE)", "signs": "agree"}, "rates": {"about": "By transition-state theory, at kT/h over the highest in free energy of the top and the two sides, with no tunnelling, diffusion or count of equivalent paths. Where two fragments meet, a constant is per site, and is to be multiplied by both coverages. The adsorbate's atoms vibrate harmonically on a rigid slab, with imaginary modes and those under 50 cm⁻¹ raised to that, which understates the entropy of what is loosely bound.", "°C": [200, 300, 400], "forward": {"rev-vdW-DF2_zero_point_change_to_the_top_eV": -0.07, "rev-vdW-DF2_prefactor_over_the_top_at_300_°C_per_s": "2.6e+13", "log10_rate_constant_per_s": {"rev-vdW-DF2": [10.0, 10.7, 11.2], "r²SCAN+rVV10": [9.5, 10.2, 10.8], "optB88-vdW": [9.8, 10.5, 11.0], "RPBE": [10.4, 11.0, 11.4], "range": [0.9, 0.8, 0.6], "range_without_RPBE": [0.5, 0.5, 0.4]}}, "backward": {"rev-vdW-DF2_zero_point_change_to_the_top_eV": -0.03, "rev-vdW-DF2_prefactor_over_the_top_at_300_°C_per_s": "8.4e+12", "log10_rate_constant_per_s": {"rev-vdW-DF2": [11.5, 11.8, 12.0], "r²SCAN+rVV10": [11.2, 11.6, 11.8], "optB88-vdW": [11.6, 11.9, 12.1], "RPBE": [11.3, 11.6, 11.9], "range": [0.4, 0.3, 0.3], "range_without_RPBE": [0.4, 0.3, 0.3]}}, "from_the_gas": {"about": "Of an ideal gas that is trapped at every collision, and then either leaves or takes this step, on 15 sites a nm².", "collisions_per_site_and_s_at_10_Pa": [8300.0, 7600.0, 7000.0], "log10_chance_per_collision": {"rev-vdW-DF2": [0.0, 0.0, 0.0], "r²SCAN+rVV10": [0.0, 0.0, 0.0], "optB88-vdW": [0.0, 0.0, 0.0], "RPBE": [0.0, 0.0, 0.0], "range": [0.0, 0.0, 0.0], "range_without_RPBE": [0.0, 0.0, 0.0]}}}, "in_rev-vdW-DF2": {"apart": {"AlH2(Cp)*": "Al to 2 Al and 1 Zr; H to 1 Al (×2)", "AlH(Cp)*": "Al to 3 Al and 1 Zr; H to 1 Al", "H*": "H to 2 Al"}, "along_the_path": {"before": {"eV_against_the_top_on_the_structures_mesh": -0.37, "parting_Al1–H12_Å": 1.8, "bonded": "Al to 2 Al and 1 Zr; H to 1 Al (×2)"}, "top": {"eV_against_the_top_on_the_structures_mesh": 0.0, "parting_Al1–H12_Å": 3.22, "bonded": "Al to 3 Al and 1 Zr; H to 1 Al (×2)"}, "after": {"eV_against_the_top_on_the_structures_mesh": -0.16, "parting_Al1–H12_Å": 3.76, "bonded": "Al to 3 Al and 1 Zr; H to 2 Al; H to 1 Al"}}, "at_the_top": {"bonds_to_the_slab_Å": {"Al1–Al(s)": [2.65, 2.9, 2.94], "Al1–Zr(s)": [2.69], "H12–Al(s)": [1.66], "H13–Al(s)": [1.77]}, "own_bonds_Å": {"C2–C4": 1.4, "C4–C6": 1.43, "Al1–C8": 2.44, "C6–C8": 1.4, "Al1–C10": 2.09, "C2–C10": 1.44, "C8–C10": 1.45, "Al1–H13": 1.82}, "bader_charge_e": -1.39, "bader_charges_e": {"Al1": 0.87, "C2": -0.09, "C4": -0.14, "C6": -0.1, "C8": -0.18, "C10": -0.46}, "work_function_eV": {"clean": 4.21, "with_it": 3.97}, "d_band_centre_of_the_bonded_atoms_when_clean_eV": 1.24, "largest_move_of_a_slab_atom_Å": 0.16, "wavenumbers_cm-1": "338i 38 54 68 123 131 170 201 227 416 451 537 587 611 732 756 767 818 821 850 880 973 992 1006 1047 1052 1101 1235 1238 1318 1357 1401 1440 1554 3087 3105 3115 3126 3131", "structure_Å": "Al1 0.00 0.00 1.17; C2 2.29 0.06 2.72; H3 2.82 1.01 2.73; C4 2.83 -1.20 2.39; H5 3.87 -1.40 2.14; C6 1.81 -2.18 2.53; H7 1.93 -3.25 2.37; C8 0.63 -1.55 2.95; H9 -0.31 -2.03 3.22; C10 0.90 -0.12 3.06; H11 0.31 0.59 3.64; H12 0.37 3.18 1.51; H13 -1.71 0.24 1.73; Zr(s) 0.25 0.19 -1.50; Al(s) -0.30 2.67 0.08; Al(s) -2.33 0.69 0.12; Al(s) 0.82 -2.42 -0.29"}}, "notes": ["No barrier was sought between the gas and its adsorbed state."], "run_times": ["a search for a fragment's poses with the learned potential PET-MAD (97 atoms): 847 s on 16 vCPUs (AMD EPYC).", "a search for a step's saddles with the learned potential PET-MAD (97 atoms): 974 s on 16 vCPUs (AMD EPYC).", "rev-vdW-DF2 search for a saddle and its ends in our DFT code, with the learned potential PET-MAD choosing the steps, 2 runs (97 atoms): 450 to 692 s each on 16 vCPUs (AMD EPYC).", "rev-vdW-DF2 relaxation of a slab in our DFT code (84 atoms): 34 s on 16 vCPUs (Intel Xeon).", "rev-vdW-DF2 single point on a slab in our DFT code, with a search for lower electronic states, 3 runs (84 to 97 atoms): 63 to 272 s each on 16 vCPUs (AMD EPYC, Intel Xeon).", "r²SCAN+rVV10 single point on a slab in our DFT code, with a search for lower electronic states, 2 runs (84 to 97 atoms): 99 to 119 s each on 16 vCPUs (AMD EPYC).", "optB88-vdW single point on a slab in our DFT code, with a search for lower electronic states, 2 runs (84 to 97 atoms): 56 to 115 s each on 16 vCPUs (AMD EPYC, Intel Xeon).", "RPBE single point on a slab in our DFT code, with a search for lower electronic states, 2 runs (84 to 97 atoms): 31 to 45 s each on 16 vCPUs (AMD EPYC, Intel Xeon).", "searches for saddles and their ends with a learned potential, and not DFT (97 atoms): 18 s on one shared H100.", "rev-vdW-DF2 force constants of an adsorbate by finite differences in our DFT code, 3 runs (97 atoms): 399 to 1,146 s each on 16 vCPUs (AMD EPYC, Intel Xeon)."]}